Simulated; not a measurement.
{"formula": "Li5TlO4", "space_group": "P4_2/nmc", "property": "point defect", "of": {"defect": "interstitial Li"}, "method": {"name": "HSE06 supercell at one k-point, with the atoms held where r²SCAN left them after a search in PBEsol, and corrected for its size", "program": "VASP 6.6.1, with our DFT code for the band gap and the permittivities, and pydefect 0.10.1 for the correction"}, "notes": ["Charges from +1 to −1 were calculated, in a supercell of 160 atoms whose images lie 9.4 Å apart. There, at one mean-value k-point, away from Γ, VASP relaxed six defect structures with PBEsol, and then, with r²SCAN, the best at each charge that the defect held. A relaxation stops, often at its first step in the second functional, once it is predicted to gain under 4 meV more in the first or 8 meV in the second, and that gain is counted. One that runs out of steps may have up to 50 meV left. The size correction (after Kumagai and Oba) uses a static permittivity of 9.1 to 12.4 by axis.", "Only its likeliest places were calculated, so a lower one may have been missed. Only the nearest neighbours are listed, so longer bonds may be left out.", "In such a compound of Tl, HSE06's gap may be too wide as well as too narrow, and the levels' depths err with it.", "The remaining notes are on the crystal's structure and ground state.", "The gap in r²SCAN is typically 20 to 30% too narrow, by our tests."], "caution": "Some of these results are doubtful; see the notes after them.", "structure": {"origin_choice": 2, "cell": {"a": 13.197, "c": 4.707}, "sites": [["Li", "2a", 0.75, 0.25, 0.75], ["Li", "2b", 0.75, 0.25, 0.25], ["Li", "4d", 0.25, 0.25, 0.1543], ["Li", "8f", -0.0113, 0.0113, 0.25], ["Li", "8f", 0.1204, 0.8796, 0.25], ["Li", "16h", 0.11, 0.1413, 0.6849], ["Tl", "8g", 0.25, 0.5231, 0.7113], ["O", "8g", 0.25, 0.1338, 0.9117], ["O", "8g", 0.25, 0.6359, 0.0238], ["O", "16h", 0.0101, 0.1143, 0.9699]], "relaxed_in": "r²SCAN", "starting_structure": "a measured one from the Crystallography Open Database"}, "values": {"host_band_gap_eV": 3.3, "stable_charges": [1, 0], "further_charges_may_be_stable": true, "transition_levels": [{"charges": "+1/0", "above_valence_band_eV": null, "below_conduction_band_eV": null}]}, "ground_state": {"method": "r²SCAN", "program": "our DFT code", "energy_above_hull_meV_per_atom": 0, "magnetic_order": "none"}, "notes_on_the_results": {"notes": ["VASP then ran HSE06 on two of the defect's structures and on the perfect cell, with the atoms held. Those are the states that were stable in r²SCAN or might become so, and the hybrid hasn't tested any other charge. The valence-band top is the perfect cell's highest level, moved by r²SCAN's step from its k-point to the true top, and the gap of 3.3 eV is HSE06's by our DFT code. These values leave out spin–orbit coupling, which hardly changes the ground state's gap.", "As the Fermi level rises through the gap, the defect's charge goes from +1 to 0. (+1/0) isn't settled: at a charge of 0, the study in r²SCAN, with self-interaction taken out, traps its electron, and the hybrid binds it less than that study does, and by under 0.6 eV if at all, on a structure from that study. It isn't known whether the defect can turn negative.", "Counting from the valence-band top, the study from r²SCAN's energies, in the same gap, has (+1/0) at 2.71 eV. That study's energy at a charge of 0 isn't plain r²SCAN's, whose self-interaction tends to spread a carrier. The trapped electron's energy is taken from its orbital, as calculated in the same structure without that carrier. Not all of that study's levels are settled.", "At a charge of +1, it has 4 O at 1.90 to 2.06 Å and 2 Li at 2.25 Å.", "With self-interaction taken out, the study in r²SCAN traps an electron 0.59 eV from the conduction-band bottom, at a charge of 0. Methods can differ by half an eV or more on such a carrier, even on one structure.", "These further numbers aren't settled. A state at a charge of 0 isn't counted, since a carrier is bound less than in r²SCAN with its self-interaction taken out. If it is counted, then by HSE06's own states, at +1 and 0, (+1/0) lies 0.03 eV below the conduction-band bottom.", "No starting structure put a second electron into the first one's distortion, so a state with two may lie lower than any here, which would deepen its level or add one."], "on_the_method": {"known_error": "This sort of defect wasn't checked systematically, but donors' levels deeper than 0.1 eV were 0.3 eV from measured ones on average, and anion vacancies' 0.5 eV."}}, "run_times": {"this_property": ["Our DFT code, HSE06 single point with band energies (80 atoms, 12 k-points, bands at 2 k-points): 6.7 min on 32 vCPUs (Intel Xeon).", "Our DFT code, r²SCAN single point with band energies (80 atoms, 32 k-points, bands at 4 k-points): 31 s on 16 vCPUs (Intel Xeon).", "Our DFT code, r²SCAN DFPT Γ-point phonons, permittivity and Born charges with their ground state (80 atoms, 16 k-points, further k-points of its own for the field's response): 6.9 min on 16 vCPUs (Intel Xeon).", "pydefect, finite-size charge corrections, 14 runs: 3 to 18 s each on 4 vCPUs, summing to 97 s.", "Its runs, timed or not, include those on the perfect crystal, and the semilocal search for the defect's structures."]}}